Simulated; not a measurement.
{"formula": "Sr5Ca", "space_group": "Pmmn", "property": "electric field gradients and quadrupole couplings", "method": {"name": "r²SCAN", "program": "dft", "known_error": "In our tests on 74 crystals, none a known magnet or with a U, 83 quadrupole couplings lay typically 10% from the measured ones, but small ones can be far off, and in four salts with nearly degenerate d orbitals Fe's Mössbauer splittings were mostly 1.6 to 3 times too large."}, "caution": "Some of these results are doubtful; see the notes after them.", "structure": {"origin_choice": 2, "cell": {"a": 5.962, "b": 12.838, "c": 8.532}, "sites": [["Sr", "2a", 0.25, 0.25, 0.1263], ["Sr", "4e", 0.25, 0.5835, 0.6215], ["Sr", "4e", 0.25, 0.5862, 0.1285], ["Ca", "2a", 0.25, 0.25, 0.6242]], "relaxed_in": "r²SCAN", "starting_structure": "a calculated one from the Alexandria database"}, "values": {"sites": null}, "ground_state": {"method": "r²SCAN", "program": "dft", "energy_above_hull_meV_per_atom": 16, "magnetic_order": "ferromagnetic", "kind_of_order_is_decided_in_this_method": false}, "notes_on_the_results": {"notes": ["The run for the nuclei lost most of the crystal's weak moments, so its values aren't those of the magnetic state.", "The gradients are for atoms at rest. Vzz is the tensor's principal value of largest size, in 10²¹ V/m², and η its asymmetry. C_Q is the size of eQVzz/h, for ⁴³Ca, which has spin 7/2 and Q = −40.8 mb (Stone, IAEA, INDC(NDS)-0833, 2021). A site's number counts its element's sites in the structure's order. None is given as a value, since a gradient at Ca didn't settle.", "The gradient at Ca didn't settle, since its Vzz of about −0.16 changes by 0.16 on a coarser mesh of k-points.", "Vzz at other sites: Sr1 −0.54, Sr2 +0.43, Sr3 +0.47. Vzz at Sr is unsure, since it changes much with the k-points.", "At another element's site that isn't called unsure, a coarser mesh of k-points may change the gradient by up to a quarter, or by 0.04 × 10²¹ V/m² where it is small.", "The remaining notes are on the crystal's structure and ground state.", "The magnetic order is undecided, since the lowest states are too close to rank with confidence. DFT often gives a metal weak moments that the real one lacks, so this one's may not be real."]}, "run_times": {"this_property": ["r²SCAN single point with electric field gradients, 2 runs (12 atoms, spin-polarised): 2.2 min (140 k-points) and 5.1 min (288 k-points) on 16 vCPUs (AMD EPYC)."]}}